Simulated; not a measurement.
{"formula": "Ac3Os2O10", "space_group": "C2/m", "property": "band gap", "method": {"name": "HSE06, without phonons or spin–orbit coupling", "program": "dft", "known_error": "In our one test on a magnet of a 4d or 5d metal HSE06's gap was about 2 eV wider than the measured one, and in 44 magnetic insulators of 3d metals it missed by 0.7 eV on average."}, "notes": ["Whether the gap is direct is judged in the zone of the magnetic cell, which is twice as large as the crystal's primitive cell and folds its bands.", "HSE06 with spin–orbit coupling isn't set up here for magnets.", "Spin–orbit coupling, which is left out, may change this gap.", "An atomic sphere holds only a third to three quarters of a 4d or 5d ion's spin.", "The remaining notes are on the crystal's structure and ground state.", "Without a U, r²SCAN can turn an insulating oxide or halide with moments into a metal.", "The magnetic orders were compared without spin–orbit coupling, which is strong on Os, and can change which is lowest.", "r²SCAN can give a metal moments that are too large, or that the real one lacks, and can choose the wrong order."], "caution": "Some of these results are doubtful; see the notes after them.", "structure": {"cell": {"a": 8.131, "b": 8.199, "c": 7.07, "beta": 116.61}, "sites": [["Ac", "2a", 0, 0, 0], ["Ac", "4h", 0, 0.2583, 0.5], ["Os", "4i", 0.3664, 0, 0.8237], ["O", "4i", 0.1025, 0, 0.7203], ["O", "4i", 0.3186, 0, 0.5268], ["O", "4i", 0.3653, 0, 0.1054], ["O", "8j", 0.1391, 0.2688, 0.2082]], "relaxed_in": "r²SCAN", "starting_structure": "a guess, made by putting other elements into another crystal's structure, and relaxing or resizing it with learned potentials"}, "values": {"band_gap_eV": 1.0, "gap_type": "indirect", "least_direct_gap_eV": 1.05, "band_gap_with_spin_orbit_eV": null, "sizes_of_the_largest_moments_within_atomic_spheres_μB": {"Os": 0.84, "O": 0.17}}, "ground_state": {"method": "r²SCAN", "program": "dft", "energy_above_hull_meV_per_atom": 0, "band_gap_eV": 0.0, "band_gap_with_spin_orbit_eV": 0.0, "magnetic_order": "antiferromagnetic", "kind_of_order_is_decided_in_this_method": false}, "notes_on_the_results": {"notes": ["HSE06's state is the lower of two that were found with the d or f orbitals filled differently, by 10 meV per atom.", "HSE06 can hold up moments and open a false gap in a compound of a 4d or 5d metal that is really a metal, as many ruthenates and molybdates are.", "The structure was relaxed as a metal's, since r²SCAN leaves it no gap.", "The remaining notes are on the crystal's structure and ground state.", "The magnetic order is undecided, since the lowest states are too close to rank with confidence."]}, "run_times": {"this_property": ["HSE06 single point with band energies, 3 runs (30 atoms, 8 k-points, spin-polarised): from 60 s (bands at 3 k-points) to 2.0 min (bands at 7 k-points) on 32 vCPUs (Intel Xeon), summing to 4.7 min.", "PBEsol+U single point, 4 runs (30 atoms, 9 k-points, spin-polarised): 31 to 68 s each on 4 vCPUs (Intel Xeon), summing to 3.6 min.", "PBEsol+U search for the lowest filling of the orbitals (30 atoms, 9 k-points, spin-polarised, light settings): 6.1 min on 4 vCPUs (Intel Xeon).", "Together these used 3.1 vCPU-hours."]}}